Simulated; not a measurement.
{"formula": "Tl2SnS3", "space_group": "C2/m", "property": "an insulator's quasiparticle gap, as photoemission measures it", "method": {"name": "G₀W₀, starting from the crystal as relaxed in r²SCAN+rVV10", "program": "dft", "settings": {"start": "HSE06"}, "as_run": ["G₀W₀ from HSE06, by the DFT code, on the structure that r²SCAN+rVV10 relaxed in the DFT code, with the screening's full dependence on frequency and without spin–orbit coupling or phonons."], "by_quantity": ["band gap, least direct gap: G₀W₀ from HSE06"], "in_general": "One step of many-body perturbation theory corrects a starting functional's band edges for screened exchange and correlation. Excitons, phonons and spin–orbit coupling, which usually lower absorption edges, are left out. Started from r²SCAN it averaged 0.1 eV above 24 simple solids' measured gaps, and started from HSE06 0.3, scattering by 0.2. From r²SCAN, shallow filled d levels left gaps too narrow, by 1.4 eV in CuCl and 0.5 in ZnO, probably partly because our basis is incomplete. The DFT code calculates the quasiparticle levels. Our own scripts extrapolate them in plane waves and k-points, interpolate the corrections onto the crystal's denser bands, and for heavy atoms may estimate spin–orbit coupling from its effect in r²SCAN."}, "notes": ["G₀W₀ from HSE06, by the DFT code, on the structure that r²SCAN+rVV10 relaxed in the DFT code, with the screening's full dependence on frequency and without spin–orbit coupling or phonons."], "caution": "Some of these results are doubtful; see the notes after them.", "values": {"band_gap_by_G₀W₀_from_HSE06_in_eV": 1.96, "least_direct_gap_by_G₀W₀_from_HSE06_in_eV": 2.02, "excess_of_the_least_direct_gap_over_the_band_gap_by_G₀W₀_from_HSE06_in_eV": 0.06}, "structure": {"cell": {"a": 22.97, "b": 3.851, "c": 7.376, "beta": 93.69}, "sites": [["Tl", "4i", 0.0076, 0, 0.2535], ["Tl", "4i", 0.1614, 0, 0.7854], ["Sn", "4i", 0.3496, 0, 0.7224], ["S", "4i", 0.2172, 0, 0.2815], ["S", "4i", 0.4099, 0, 0.4742], ["S", "4i", 0.4139, 0, 0.9874]], "relaxed_in": "r²SCAN+rVV10", "starting_structure": "a measured one from the Crystallography Open Database"}, "notes_on_the_results": {"notes": ["Band gap by G₀W₀: 1.96 eV, indirect, from Γ to the zone-boundary point k = (0.5, 0.5, 0). The least direct gap is 2.02 eV, at Γ. Here k is in the reciprocal axes of the conventional cell.", "In HSE06, G₀W₀'s two edge states lie 1.40 eV apart. With bare exact exchange in place of HSE06's exchange and correlation they would lie 6.0 eV apart, so screening takes back 4.0 eV. The quasiparticles' weights Z are 0.78 at the top and 0.81 at the bottom.", "Convergence: 25 k-points, with the screening and the empty bands cut off at 100 eV, give an unconverged 1.73 eV. Extrapolating the mesh, from 10 and 25 points, changes that by +0.03 eV. Extrapolating the basis, by runs with harder PAW files and cutoffs of up to 260 eV on a coarser mesh, from r²SCAN, and by a remainder that is fitted to higher cutoffs in small cells, changes it by +0.20 eV. An edge lies between the mesh's points, where the correction is interpolated. The numerical error is about ±0.07 eV, mostly from the basis.", "Spin–orbit coupling narrows r²SCAN's gap by 0.24 eV."], "on_the_method": {"caveats": ["An edge lies between the mesh's points, where the correction is interpolated. The numerical error is about ±0.07 eV, mostly from the basis."], "uncertainty_of_the_calculation": {"band gap": "0.07 eV"}}}, "run_times": {"this_calculation": ["G₀W₀@HSE06 quasiparticle energies with their ground state (12 atoms, 10 k-points, 797 bands, 100 eV screening cutoff): 70 s on 4 vCPUs (AMD EPYC).", "G₀W₀@HSE06 quasiparticle energies with their ground state (12 atoms, 25 k-points, 797 bands, 100 eV screening cutoff): 54 s on 16 vCPUs (Intel Xeon).", "G₀W₀@r²SCAN quasiparticle energies with their ground state, 2 runs (12 atoms, 4 k-points): 11 s (797 bands, 100 eV screening cutoff) and 21 s (877 bands, 105 eV screening cutoff) on 4 vCPUs (AMD EPYC).", "G₀W₀@r²SCAN quasiparticle energies with their ground state (12 atoms, 4 k-points, 1,649 bands, 165 eV screening cutoff): 22 s on 16 vCPUs (AMD EPYC).", "G₀W₀@r²SCAN quasiparticle energies with their ground state (12 atoms, 4 k-points, 3,182 bands, 260 eV screening cutoff): 2.2 min on 60 vCPUs (AMD EPYC).", "r²SCAN+rVV10 single point with band energies (12 atoms, 36 k-points, bands at 10 k-points): 7 s on 4 vCPUs (AMD EPYC).", "r²SCAN single point, 2 runs (12 atoms): 5 s (36 k-points) and 11 s (120 k-points) on 4 vCPUs (AMD EPYC).", "r²SCAN single point with band energies (12 atoms, 36 k-points, bands at 75 k-points): 10 s on 16 vCPUs (AMD EPYC).", "r²SCAN single point with band energies, 3 runs (12 atoms, 36 k-points): from 7 s (bands at 15 k-points) to 9 s (bands at 20 k-points) on 4 vCPUs, summing to 24 s.", "r²SCAN+SOC single point with band energies (12 atoms, 36 k-points, with a search for the band edges over many further k-points): 14 s on 16 vCPUs (Intel Xeon).", "Together these used 2.9 vCPU-hours."]}}